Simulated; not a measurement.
{"formula": "Ge", "space_group": "P6_3/mmc", "property": "point defect", "of": {"defect": "N on Ge's site"}, "method": {"name": "HSE06 supercell at one k-point, with the atoms held where r²SCAN left them after a search in PBEsol, and corrected for its size", "program": "VASP 6.6.1, with our DFT code for the band gap and the permittivities, our DFT code for the step to the valence-band top, and pydefect 0.10.1 for the correction", "known_error": "Twenty donors' levels were 0.13 eV from measured ones on average, but the eight deeper than 0.1 eV were 0.3 off and the worst 1.2; those tests had no host whose gap r²SCAN closes. Any check of this hybrid's levels against measurement, here or in the notes, used r²SCAN's step from the supercell's highest filled level to the valence-band top. None was repeated with the hybrid's own step, which is used here. That step is calculated in our DFT code, and is taken to be the same in VASP."}, "notes": ["Only the nearest neighbours are listed, so longer bonds may be left out."], "caution": "Some of these results are doubtful; see the notes after them.", "structure": {"cell": {"a": 3.996, "c": 6.603}, "sites": [["Ge", "4f", "1/3", "2/3", 0.063]], "relaxed_in": "r²SCAN", "starting_structure": "a calculated one from the Materials Project"}, "values": {"host_band_gap_eV": 0.39, "stable_charges": [0, -1], "further_charges_may_be_stable": true, "transition_levels": [{"charges": "0/-1", "above_valence_band_eV": 0.19, "below_conduction_band_eV": 0.2}]}, "ground_state": {"method": "r²SCAN", "program": "our DFT code", "energy_above_hull_meV_per_atom": 16, "magnetic_order": "none"}, "notes_on_the_results": {"notes": ["Charges from +1 to −1 were calculated, in a supercell of 48 atoms whose images lie 10.4 Å apart. There, at one mean-value k-point, away from Γ, VASP relaxed ten defect structures with PBEsol, and then, with r²SCAN, the best at each charge that the defect held. A relaxation stops, often at its first step in the second functional, once it is predicted to gain under 4 meV more in the first or 8 meV in the second, and that gain is counted. One that runs out of steps may have up to 50 meV left. The size correction (after Kumagai and Oba) uses a static permittivity of 13.9 to 15.6 by axis, from our DFT code's perturbation theory with r²SCAN. That functional gives this crystal a direct gap of only 0.10 eV, so the permittivity is a rough one, from a coarse k-mesh that avoids the points of high symmetry.", "VASP then ran HSE06 on three of the defect's structures and on the perfect cell, with the atoms held. Those are the states that were stable in r²SCAN or might become so, and the hybrid hasn't tested any other charge. The valence-band top is the perfect cell's highest level, moved by HSE06's own step from its k-point to the true top, and the gap of 0.4 eV is HSE06's by our DFT code. The step from the perfect cell's highest filled level to the valence-band top is 0.58 eV, by two HSE06 runs in our DFT code on r²SCAN's structures: the perfect supercell at its one k-point, and the crystal's own cell on a k-mesh. Having only one k-point shifts that level, usually downwards through the exact exchange, and counting the step from it cancels that error.", "A charge of +1 isn't counted, since its last carriers may belong to the host, and stay near the defect only in so small a cell. But it may be a real state of the defect.", "As the Fermi level rises through the gap, the defect's charge seems to go from +1 to 0, then −1. (+1/0) isn't settled, and came out 0.11 eV above the valence-band top and 0.28 eV below the conduction-band bottom. (0/−1) lies 0.19 eV above the valence-band top and 0.20 eV below the conduction-band bottom.", "Counting from the valence-band top, the study from r²SCAN's energies, in the same gap, has (0/−1) at 0.12 eV.", "At a charge of +1, it has 4 Ge at 2.09 to 2.15 Å, where Ge had 4 Ge at 2.46 Å. At a charge of 0, with one unpaired electron and 50% of the atoms' spin on four Ge and one N, it has 4 Ge at 2.09 to 2.17 Å, where Ge had 4 Ge at 2.46 Å. At a charge of −1, it has 3 Ge at 1.94 to 1.97 Å, where Ge had 4 Ge at 2.46 Å, and lies 1.0 Å off the site.", "The remaining notes are on the crystal's structure and ground state.", "Another structure of this formula, a measured one (COD 9011999) in space group Fd-3m, lies 15 meV per atom below the crystal.", "In r²SCAN, a gap as narrow as this crystal's is often half the real one, or less."]}, "run_times": {"this_property": ["Our DFT code, r²SCAN single point, 2 runs (4 atoms): 5 s (144 k-points) and 12 s (2,890 k-points) on 4 vCPUs (AMD EPYC).", "Our DFT code, HSE06 single point with band energies, 3 runs (4 atoms, 196 k-points): from 17 s (bands at 1 k-point) to 19 s (bands at 3 k-points) on 16 vCPUs (AMD EPYC), summing to 55 s.", "Our DFT code, r²SCAN single point with band energies (4 atoms, 320 k-points, bands at 4 k-points): 4 s on 4 vCPUs (AMD EPYC).", "Our DFT code, r²SCAN DFPT permittivity and Born charges with their ground state (4 atoms, 144 k-points): 2.2 min on 4 vCPUs (AMD EPYC).", "Our DFT code, r²SCAN DFPT Γ-point phonons with their ground state (4 atoms, 144 k-points): 3.0 min on 4 vCPUs (AMD EPYC).", "pydefect, finite-size charge corrections, 11 runs: 2 to 3 s each on 4 vCPUs (AMD EPYC), summing to 23 s.", "Our DFT code, HSE06 single point of the perfect supercell for the step to the valence-band top (48 atoms, 1 k-point): 16 s on 16 vCPUs (Intel Xeon).", "Our DFT code, HSE06 single point with band edges for the step to the valence-band top (4 atoms, 196 k-points): 4 s on 16 vCPUs (Intel Xeon).", "Its runs, timed or not, include those on the perfect crystal, and the semilocal search for the defect's structures."]}}